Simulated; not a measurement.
{"material": "amorphous Si oxynitride with 27% N", "nominal_atomic_percent": {"N": 17.22, "O": 46.57, "Si": 36.2}, "how_its_cells_were_made": "The learned potential PET-MAD-S 1.6 cooled 6 melts of about 101 atoms (starting temperature 3800 to 4400 K) at 85 to 96 K/ps, with its pressure corrected to DFT's, to 45% of their starting temperature, and then to 300 K in a few ps. VASP, in r²SCAN+rVV10 without spin, then relaxed each glass's atoms and volume at 0 K. Springs kept the hot anions from pairing. So fast a quench leaves more disorder than a real glass has, and the composition may really crystallise or unmix.", "cell": "Number 6 of 6. One cell's values scatter about the glass's.", "atoms_in_the_cell": {"N": 16, "O": 46, "Si": 35}, "structure": {"method": "A learned potential's quench, last relaxed in r²SCAN+rVV10 by our DFT code.", "cubic_cell_side_angstrom": 10.687, "positions_angstrom": {"N": [[8.85, 3.83, 0.23], [1.52, 7.44, 0.53], [9.56, 2.0, 8.75], [9.9, 9.21, 4.32], [1.49, 2.45, 7.38], [7.83, 7.83, 8.81], [5.65, 10.66, 1.57], [7.74, 10.61, 7.95], [10.58, 8.68, 9.4], [2.72, 8.36, 8.67], [7.35, 1.32, 10.44], [1.68, 0.25, 5.16], [0.78, 3.7, 9.82], [3.92, 2.54, 6.22], [8.96, 6.42, 4.98], [10.2, 0.65, 6.35]], "O": [[7.2, 3.29, 8.84], [5.67, 6.22, 8.84], [8.55, 3.87, 4.03], [3.22, 0.8, 0.65], [0.99, 2.05, 1.31], [6.83, 4.19, 2.15], [5.13, 7.17, 4.11], [3.57, 4.44, 8.19], [3.53, 10.55, 7.59], [9.88, 8.31, 1.54], [6.05, 4.09, 6.54], [5.02, 4.17, 10.39], [2.86, 3.8, 1.1], [4.46, 4.58, 4.52], [4.57, 0.2, 5.4], [0.41, 4.78, 1.26], [10.42, 4.6, 6.36], [0.27, 5.08, 3.88], [7.25, 5.93, 0.17], [0.76, 8.97, 6.73], [9.98, 6.97, 7.45], [3.55, 8.17, 6.15], [3.29, 9.23, 3.8], [7.66, 1.8, 2.49], [6.15, 2.67, 4.36], [6.24, 8.16, 0.24], [3.5, 1.05, 3.21], [5.51, 10.25, 9.66], [2.22, 4.64, 5.94], [5.58, 8.8, 7.59], [2.84, 6.6, 3.96], [3.83, 8.8, 0.43], [7.87, 8.29, 3.37], [5.59, 1.38, 7.9], [4.55, 5.37, 2.08], [8.42, 10.31, 1.75], [3.53, 6.24, 10.13], [0.87, 10.14, 0.94], [8.87, 5.75, 2.24], [9.78, 6.13, 9.89], [4.95, 2.57, 1.74], [8.09, 2.36, 6.59], [0.79, 2.74, 4.81], [8.19, 5.08, 7.34], [7.84, 8.59, 6.15], [1.31, 1.03, 9.59]], "Si": [[9.34, 5.29, 3.71], [0.42, 8.61, 0.51], [3.94, 8.96, 7.52], [0.58, 2.3, 8.86], [7.29, 3.12, 3.3], [5.29, 9.44, 0.37], [7.23, 8.97, 7.6], [3.23, 0.04, 4.43], [4.27, 5.85, 3.58], [9.08, 9.15, 2.66], [8.9, 1.13, 7.36], [1.13, 8.7, 8.25], [2.87, 7.69, 10.38], [4.32, 1.08, 1.82], [4.44, 4.01, 1.2], [8.6, 8.08, 4.81], [1.35, 3.55, 0.79], [0.24, 9.98, 5.5], [6.54, 0.62, 9.04], [7.4, 3.67, 7.29], [4.42, 1.0, 6.83], [7.26, 0.69, 1.39], [9.37, 5.79, 6.52], [7.91, 4.93, 1.19], [1.61, 0.78, 0.48], [0.92, 1.61, 5.96], [4.45, 5.24, 9.31], [3.69, 7.88, 4.56], [2.8, 3.58, 7.04], [10.28, 4.74, 10.52], [8.32, 2.63, 9.84], [0.82, 4.32, 5.19], [6.7, 7.03, 9.84], [5.15, 3.43, 5.38], [9.48, 7.42, 8.94]]}}, "density": {"method": "The volume that VASP's r²SCAN+rVV10 gave after the learned potential's quench.", "known_error": "It was 4% from the measured density (root mean square) in 45 oxide glasses and dense films.", "g_per_cm3": 2.64}, "thermal_conductivity": {"method": "Calculated by the harmonic theory of Allen and Feldman, in r²SCAN+rVV10 without spin, by our plane-wave PAW DFT code. That relaxed the cell's atoms again at its volume, to 0.003 eV/Å, and found its force constants by perturbation theory, at 500 eV and Γ. They were interpolated to 4×4×4 wavevectors, with the long-ranged forces of the Born charges. A mode's diffusivity sums its couplings to the others by the heat flux, and we gave that sum's delta function a Gaussian's standard deviation of 1.7 meV, which is four spacings of the lower half of the modes. The modes have Bose–Einstein statistics, and the structure is frozen at every temperature. Anharmonicity, the long free paths of sound waves, any electrons' heat and a film's interfaces are left out.", "known_error": "It usually reads low, and it failed its check on films. For about 55 bulk oxide glasses at room temperature, it gave a median 0.8 of the measured value, and 0.65 to 1.1 for eight in ten. About a quarter of those were measured as diffusivities, which we multiplied by our own heat capacities. For 19 oxide and nitride films the median was 0.8 too, but that range was 0.5 to 1.6, and it predicted the changes between one laboratory's films no better than assuming none. In–Zn and In–Ga–Zn oxides read 0.45 to 0.75, and no oxide of Hf or Zr could be checked. Other temperatures are nearly unchecked, and the cold values can be much lower still, as Si₃N₄'s was at 100 K.", "at_300_k_w_per_m_k": 1.09, "along_x_y_and_z_at_300_k_w_per_m_k": [1.06, 1.17, 1.04], "by_temperature_w_per_m_k": {"100 K": 0.457, "150 K": 0.692, "200 K": 0.864, "250 K": 0.993, "300 K": 1.09, "400 K": 1.23, "500 K": 1.31, "600 K": 1.36}}, "dielectric_response": {"method": "Perturbation theory in r²SCAN+rVV10 by our DFT code, on a shifted 2×2×2 mesh, with the ions' part from the harmonic modes at Γ. One soft mode can dominate that part in a cell.", "known_error": "These weren't themselves checked against measurements. In 356 oxide cells both constants were a median 2% above those of a method in VASP, whose static constant erred by about 25% against measured oxides. That one was 1.6 to 1.8 times too high for five of nine films with much La or Zr, and only 0.4 to 0.6 of the four highest measured constants, those of Nb₂O₅, SrTa₂O₆, LaLuO₃ and a bismuth borate.", "electronic_dielectric_constant": 2.72, "static_dielectric_constant": 5.14, "mean_born_charges_e": {"N": -2.07, "O": -1.73, "Si": 3.23}}, "run_times": ["r²SCAN+rVV10 relaxation, perturbation theory with a field and Allen–Feldman sums in our DFT code (97 atoms): 349 s on 16 vCPUs (AMD EPYC)."]}